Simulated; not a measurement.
{"formula": "Mg2TaPd3Sb3", "space_group": "Cc", "property": "band gap", "method": {"name": "HSE06, without phonons or spin–orbit coupling, but for the values that name the coupling", "program": "dft", "known_error": "In our tests on nine compounds of Pd, Pt or Ir without moments, none an oxide, fluoride or chloride, HSE06 missed the measured gap by 0.3 eV on average, either way."}, "notes": ["HSE06's band edges were sought on its k-mesh, at points where the ground state's bands lie at or near their edges, and where its own levels pointed to a narrower gap. So a place that symmetry doesn't fix is usually taken from those bands, and is only rough.", "The change that spin–orbit coupling makes to the gap is from HSE06 made self-consistent with it.", "Coordinates of k are in the reciprocal axes of the conventional cell."], "structure": {"cell": {"a": 7.692, "b": 13.285, "c": 7.682, "beta": 109.58}, "sites": [["Mg", "4a", 0, 0.0835, 0], ["Mg", "4a", 0.0048, 0.2506, 0.5002], ["Ta", "4a", 0.0048, 0.4165, 0.0011], ["Pd", "4a", 0.3655, 0.4162, 0.1222], ["Pd", "4a", 0.3832, 0.2429, 0.6227], ["Pd", "4a", 0.3877, 0.076, 0.1342], ["Sb", "4a", 0.2469, 0.0834, 0.7545], ["Sb", "4a", 0.2554, 0.2466, 0.2496], ["Sb", "4a", 0.257, 0.4133, 0.7482]], "relaxed_in": "r²SCAN", "starting_structure": "a calculated one from the Open Quantum Materials Database"}, "values": {"band_gap_eV": 0.6, "gap_type": "indirect", "valence_top_at": "Γ", "conduction_bottom_at": "near k = (0.44, 0, −0.44)", "least_direct_gap_eV": 0.85, "least_direct_gap_at": "zone-boundary point k = (0, 1, 0)", "band_gap_with_spin_orbit_eV": 0.6, "least_direct_gap_with_spin_orbit_eV": 0.83}, "ground_state": {"method": "r²SCAN", "program": "dft", "energy_above_hull_meV_per_atom": 0, "band_gap_eV": 0.47, "band_gap_with_spin_orbit_eV": 0.46, "magnetic_order": "none"}, "run_times": {"this_property": ["HSE06 single point with band energies, 2 runs (18 atoms): 40 s (18 k-points, bands at 3 k-points) and 79 s (36 k-points, bands at 6 k-points) on 16 vCPUs (AMD EPYC).", "HSE06+SOC single point with band energies (18 atoms, 18 k-points, bands at 3 k-points): 3.4 min on 32 vCPUs (AMD EPYC).", "Together these used 2.3 vCPU-hours."]}}